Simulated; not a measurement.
{"formula": "TlAgSe2", "space_group": "P6_3/mcm", "property": "each d shell's own U and V, and the gap and moments with them", "method": {"name": "linear response for U and V, starting from the crystal as relaxed in r²SCAN+rVV10", "program": "dft", "settings": {"element": "Ag"}, "run_in": "PBEsol+U+V", "as_run": ["Linear response in the DFT code, in PBEsol, gives this crystal no U. Ag has a full d shell, with every orbital at least 93% filled, and a full shell barely responds to a shift of its levels, so that a U from it would mean nothing."], "in_general": "U, the repulsion within a d shell, and V, that with the ligands' p shells, come from their occupations' response to shifted levels, self-consistently in PBEsol, on the ground state's structure and magnetic order. A U belongs to its functional and orbitals, here the 2+ ions'. Gaps missed measured ones by 0.7 eV on average. A 3d oxide's valence top can be falsely O p, as in LiCoO₂. The DFT code calculates the states, their responses and each U and V. Our own scripts take means, gaps and orbitals' shares from its outputs, and the middle of any V that it gives only as a range."}, "caution": "Some of these results are doubtful; see the notes after them.", "structure": {"cell": {"a": 10.158, "c": 7.409}, "sites": [["Tl", "2a", 0, 0, 0.25], ["Tl", "4c", "1/3", "2/3", 0.25], ["Ag", "6g", 0.2939, 0, 0.25], ["Se", "12i", 0.2034, 0.4068, 0]], "relaxed_in": "r²SCAN+rVV10", "starting_structure": "a measured one from the Crystallography Open Database"}, "values": {"mean_U_by_linear_response_in_eV": null, "mean_V_to_the_ligands_by_linear_response_in_eV": null, "band_gap_by_PBEsol+U+V_in_eV": null, "largest_moment_of_an_atom_by_PBEsol+U+V_in_μB": null, "d_share_of_the_valence-band_top_by_PBEsol+U+V_in_%": null}, "notes_on_the_results": {"notes": ["Linear response in the DFT code, in PBEsol, gives this crystal no U. Ag has a full d shell, with every orbital at least 93% filled, and a full shell barely responds to a shift of its levels, so that a U from it would mean nothing."], "on_the_method": {"caveats": ["This structure dates from 1965 and is probably wrong: it has flat rings of six Se, and most of its Tl has no bond to Se."]}}, "run_times": {"this_calculation": ["PBEsol+U+V ground state (24 atoms, 12 k-points): 33 s on 60 vCPUs (AMD EPYC)."]}}